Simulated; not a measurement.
{"formula": "V6Mo5Al", "space_group": "Immm", "property": "optical response and colour of a metal", "method": {"name": "r²SCAN", "program": "dft", "known_error": "In our tests on 21 metals, its reflectance near 633 nm missed the measured one by 4 percentage points in the median, but by 19 to 28 in copper, TiN and AuAl₂, and in an earlier test by 38 in VN."}, "notes": ["The spectrum is that of independent particles, without local fields or spin–orbit coupling. The free electrons' damping isn't calculated, but taken as 0.1 eV. The transitions between bands are smeared by 0.1 eV, and their lifetimes, which would smooth peaks and dips, are left out.", "A reflectance is a flat surface's at normal incidence, and the colour is that of its mirror reflection in daylight. They and ε are means over polarisations. The film is free-standing and has that mean ε, and the sunlight is AM1.5G. The sphere is far smaller than the wavelength, and a value for a range is a mean over photon energy.", "The lowest plasmon is taken as the first energy at which ε₁ rises through zero with an ε₂ under 2, or under 5 if that zero is sharp. The strongest peak of energy loss can lie far higher. Over 8 eV ε₁ often grazes zero, so the plasmon can be many eV wide, and another zero could have counted. Its energy hasn't been tested against measurement."], "structure": {"cell": {"a": 4.295, "b": 6.137, "c": 12.998}, "sites": [["V", "4g", 0, 0.2383, 0], ["V", "8l", 0, 0.2543, 0.3309], ["Mo", "2b", 0, 0.5, 0.5], ["Mo", "4i", 0, 0, 0.169], ["Mo", "4j", 0.5, 0, 0.341], ["Al", "2c", 0.5, 0.5, 0]], "relaxed_in": "r²SCAN", "starting_structure": "a calculated one from the Alexandria database"}, "values": {"unscreened_plasma_energy_of_free_electrons_eV": 4.15, "least_unscreened_plasma_energy_over_polarisations_eV": 3.88, "polarisation_of_plasmon_and_onset": "none, as they are those of the mean ε", "lowest_plasmon_eV": 12.97, "interband_onset_eV": null, "reflectance_percent": {"450 nm": 57, "550 nm": 60, "633 nm": 63, "650 nm": 63}, "permittivity_at_633_nm": {"ε1": -4.7, "ε2": 30}, "interband_ε2": {"0.5 eV": 94, "0.75 eV": 89, "1 eV": 70, "1.25 eV": 56, "1.5 eV": 43, "2 eV": 29, "3 eV": 24, "5 eV": 14}, "plasmonic_quality_−ε1/ε2_at_633_nm": 0.16, "colour_CIELAB": {"L*": 82, "a*": 1, "b*": 2, "C*": 3}, "sunlight_absorbed_by_an_opaque_piece_percent": 34, "daylight_through_a_10_nm_film_percent": 16, "width_of_hyperbolic_range_eV": 0.0, "absorption_of_a_small_sphere_in_water_um2_per_um3": {"400 to 700 nm": 10, "700 to 1350 nm": 3.0}, "mean_interband_ε2_from_800_to_2500_nm": 70}, "ground_state": {"method": "r²SCAN", "program": "dft", "energy_above_hull_meV_per_atom": 14, "magnetic_order": "none"}, "notes_on_the_results": {"notes": ["The free electrons' plasma energy is 4.15 eV (3.9 along a, 4.3 along b and 4.3 along c). The mean ε₁ first rises through zero at 2.54 eV, but with an ε₂ of 25 that is too damped to count as a plasmon. The lowest zero that is sharp, or has little loss, is the plasmon at 12.97 eV.", "The mean ε₂ of the transitions between bands is already over 1 at 0.3 eV, the lowest energy that is looked at, so no onset is given. A clear window, in which it stays under 1 just above the plasmon, is looked for only where the plasmon lies under 5 eV.", "At 633 nm, depending on the polarisation, it reflects 64% along a, 63% along b and 61% along c, a contrast of 2 points by the unrounded values.", "The absorption of a small sphere of it in water has no strong, clear peak between 0.5 and 5 eV, but rises to 30 μm² per μm³ by 5 eV. The sphere's plasmon needs ε₁ near −3.5 and a small ε₂.", "From 2.43 eV to 2.93 eV, ε₁ is negative for one polarisation and positive for another, and that is the widest of several such stretches. But to count as hyperbolic it has to be larger in size than ε₂ in both, and no such range is 0.05 eV wide. Within that stretch it comes nearest at 2.56 eV, where ε is 0.57 + 24i along a, 0.63 + 25i along b and −0.66 + 24i along c."]}, "run_times": {"this_property": ["r²SCAN single point with independent-particle optics (12 atoms, 360 k-points, 180-point k-mesh for the optics, 185 bands, k·p interpolation between the k-points): 2.5 min on 4 vCPUs (AMD EPYC)."]}}